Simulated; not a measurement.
{"formula": "LiSrAlF6", "space_group": "P-31c", "property": "the elastic constants, and the bulk, shear and Young's moduli", "method": {"name": "small strains, starting from the crystal as relaxed in revPBE+D3", "program": "our DFT code", "run_in": "revPBE+D3", "as_run": ["Our DFT code strained the relaxed crystal, in revPBE+D3."], "in_general": "The cell is strained slightly along each independent direction, its atoms are relaxed, and the elastic constants are read from the stresses, in the ground state's own method and magnetic order. The moduli are Hill's means for a dense polycrystal at 0 K. They say how a perfect crystal gives at first, and nothing of when it yields or breaks. Our DFT code, VASP or ABINIT gives the forces and stresses, and our own scripts fit the constants to them. Outside our DFT code they also relax the atoms, and they correct VASP's stress for its cutoff."}, "notes": ["Our DFT code strained the relaxed crystal, in revPBE+D3."], "structure": {"cell": {"a": 5.15, "c": 10.322}, "sites": [["Li", "2c", "1/3", "2/3", 0.25], ["Sr", "2b", 0, 0, 0], ["Al", "2d", "2/3", "1/3", 0.25], ["F", "12i", 0.0303, 0.3863, 0.648]], "relaxed_in": "revPBE+D3", "starting_structure": "a calculated one from the Materials Project"}, "values": {"bulk_modulus_in_GPa": 58, "shear_modulus_in_GPa": 30, "Young's_modulus_in_GPa": 77}, "notes_on_the_results": {"notes": ["Elastic constants in GPa (atoms relaxed under strains of about 1%, x along a and y in the plane of a and b): C₁₁ = 96.8, C₁₂ = 35.1, C₁₃ = 42.1, C₃₃ = 93.1, C₄₄ = 41.1, C₁₅ = 17.7.", "A polycrystal, by Hill's mean: bulk modulus 58.4 GPa, shear modulus 30.0 GPa, Young's modulus 76.8 GPa, Poisson's ratio 0.28."]}, "run_times": {"this_calculation": ["Our DFT code, revPBE+D3 relaxation in a fixed cell for the elastic constants, 4 runs (18 atoms, 108 k-points): from 11 s (4 steps) to 18 s (5 steps) on 16 vCPUs, summing to 59 s.", "Our DFT code, revPBE+D3 relaxation in a fixed cell for the elastic constants (18 atoms, 108 k-points, 2 steps): 16 s on 4 vCPUs (Intel Xeon).", "Together these used 17 vCPU-minutes."]}}